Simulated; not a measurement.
{"material": "amorphous Ga₀.₈Al₀.₂O₁.₅ on 4H-SiC", "family": "amorphous insulators on GaN and silicon carbide", "design": {"channel": "4H-SiC", "host": "Ga", "guest": "Al", "share": 0.2, "nitrogen": 0}, "what": "one periodic stack of amorphous Ga₀.₈Al₀.₂O₁.₅ and 4H-SiC(0001), with two interfaces", "formula": "Al9Ga37C120H24O81Si120", "method": "Quenched from the melt with the learned potential PET-MAD, and partly relaxed in r²SCAN with the channel's inner planes held. The barriers use this stack's line-up, HSE06 edges for the channel, and dielectric-dependent PBE0 edges for the vibrating glass. The channel is two mirrored halves, whose backs are capped with hydrogen and face each other across a gap.", "check_against_measurements": {"summary": "Barriers for holes were compared with 18 photoemission values from three groups, mostly of simple oxides on GaN. A change of insulator within one group's values was 0.63 eV off, against 1.03 eV for predicting no change, but among the metal oxides alone it was hardly better than predicting no change. Barriers for electrons failed the same check (1.6 eV off, no better than no change), and oxynitrides, the interface's own dipole and the other properties are unchecked.", "properties": {"barrier for holes": {"bar": "missed, with an error in a change of 0.63 eV, where 0.5 was allowed and predicting no change gives 1.03", "least_change_taken_as_resolved": "0.65 eV"}}, "failed": {"barrier for electrons": "an error in a change of 1.63 eV, against a bar of 0.50 and 1.60 for predicting no change"}}, "known_limit": "Against 12 measured cases on GaN and SiC, ten of this method's conduction edges were within about 0.8 eV, as often high as low. MgO's was about 3 eV too low, and that of an oxide of Al and Ti 1.5 eV too high. So a change in the barrier for electrons between insulators was no better than predicting none.", "caveats": ["By our own rule, a cell is partly crystallised if its cations' strongest Bragg peak is over half a perfect crystal's. Glassy ones have 0.15 to 0.4 of it, and some lie between.", "The hybrid's gaps of these glasses can miss those of real films by about 2 eV either way. Silica's is 9.9 eV against a measured 8.9 (Afanas'ev and Stesmans, 2000), and MgO's barriers on GaN are 2.3 eV for holes and 0.1 for electrons, against a measured 1.2 and 2.8 (Supardan and colleagues, 2019)."], "quench_ps": 13.8, "partly_crystallised": false, "strongest_bragg_peak_of_the_cations": 0.232, "barriers_ev": {"electrons": -0.54, "holes": 2.414}, "r2scan_gap_at_one_k_point_ev": 2.343, "largest_force_left_ev_angstrom": 0.034, "structure_from_learned_potential": {"lattice_angstrom": [[9.228, 5.328, 0.0], [-9.228, 5.328, 0.0], [0.0, 0.0, 44.969]], "sites_fractional": [["Si", 0.0005, 0.5053, 0.6098], ["Si", 0.1692, 0.8386, 0.6093], ["Si", 0.0023, 0.0041, 0.6084], ["Si", 0.1684, 0.3338, 0.6088], ["Si", 0.3351, 0.6713, 0.6104], ["Si", 0.3347, 0.1716, 0.6084], ["Si", 0.5008, 0.5049, 0.6084], ["Si", 0.6681, 0.8342, 0.6108], ["Si", 0.4983, 0.0017, 0.6104], ["Si", 0.6668, 0.3343, 0.6094], ["Si", 0.8363, 0.6736, 0.6095], ["Si", 0.8313, 0.1685, 0.6087], ["C", 0.1675, 0.6696, 0.596], ["C", 0.3345, 0.0039, 0.5955], ["C", 0.1686, 0.1692, 0.5943], ["C", 0.3327, 0.5034, 0.5953], ["C", 0.5022, 0.8369, 0.5964], ["C", 0.5024, 0.3375, 0.5952], ["C", 0.6689, 0.6701, 0.5954], ["C", 0.8327, 0.002, 0.5957], ["C", 0.6651, 0.1674, 0.5954], ["C", 0.8333, 0.5031, 0.5962], ["C", 0.0025, 0.837, 0.595], ["C", 0.0006, 0.337, 0.5963], ["Si", 0.1668, 0.6669, 0.5537], ["Si", 0.3334, 0.0005, 0.5535], ["Si", 0.1671, 0.1669, 0.5529], ["Si", 0.333, 0.5007, 0.5535], ["Si", 0.5007, 0.8342, 0.554], ["Si", 0.5005, 0.3341, 0.5533], ["Si", 0.6672, 0.6674, 0.5535], ["Si", 0.8325, 0.9999, 0.5536], ["Si", 0.666, 0.1662, 0.5535], ["Si", 0.8331, 0.5005, 0.5537], ["Si", 0.0005, 0.8339, 0.5533], ["Si", 0.0003, 0.3343, 0.5536], ["C", 0.1667, 0.5, 0.5395], ["C", 0.3333, 0.8333, 0.5395], ["C", 0.1667, 1.0, 0.5395], ["C", 0.3333, 0.3333, 0.5395], ["C", 0.5, 0.6667, 0.5395], ["C", 0.5, 0.1667, 0.5395], ["C", 0.6667, 0.5, 0.5395], ["C", 0.8333, 0.8333, 0.5395], ["C", 0.6667, 1.0, 0.5395], ["C", 0.8333, 0.3333, 0.5395], ["C", 0.0, 0.6667, 0.5395], ["C", 0.0, 0.1667, 0.5395], ["Si", 0.1667, 0.5, 0.4974], ["Si", 0.3333, 0.8333, 0.4974], ["Si", 0.1667, 1.0, 0.4974], ["Si", 0.3333, 0.3333, 0.4974], ["Si", 0.5, 0.6667, 0.4974], ["Si", 0.5, 0.1667, 0.4974], ["Si", 0.6667, 0.5, 0.4974], ["Si", 0.8333, 0.8333, 0.4974], ["Si", 0.6667, 1.0, 0.4974], ["Si", 0.8333, 0.3333, 0.4974], ["Si", 0.0, 0.6667, 0.4974], ["Si", 0.0, 0.1667, 0.4974], ["C", 0.1667, 0.6667, 0.4834], ["C", 0.3333, 0.0, 0.4834], ["C", 0.1667, 0.1667, 0.4834], ["C", 0.3333, 0.5, 0.4834], ["C", 0.5, 0.8333, 0.4834], ["C", 0.5, 0.3333, 0.4834], ["C", 0.6667, 0.6667, 0.4834], ["C", 0.8333, 0.0, 0.4834], ["C", 0.6667, 0.1667, 0.4834], ["C", 0.8333, 0.5, 0.4834], ["C", 0.0, 0.8333, 0.4834], ["C", 0.0, 0.3333, 0.4834], ["Si", 0.1667, 0.6667, 0.4414], ["Si", 0.3333, 0.0, 0.4414], ["Si", 0.1667, 0.1667, 0.4414], ["Si", 0.3333, 0.5, 0.4414], ["Si", 0.5, 0.8333, 0.4414], ["Si", 0.5, 0.3333, 0.4414], ["Si", 0.6667, 0.6667, 0.4414], ["Si", 0.8333, 0.0, 0.4414], ["Si", 0.6667, 0.1667, 0.4414], ["Si", 0.8333, 0.5, 0.4414], ["Si", 0.0, 0.8333, 0.4414], ["Si", 0.0, 0.3333, 0.4414], ["C", 1.0, 0.5, 0.4276], ["C", 0.1667, 0.8333, 0.4276], ["C", 0.0, 0.0, 0.4276], ["C", 0.1667, 0.3333, 0.4276], ["C", 0.3333, 0.6667, 0.4276], ["C", 0.3333, 0.1667, 0.4276], ["C", 0.5, 0.5, 0.4276], ["C", 0.6667, 0.8333, 0.4276], ["C", 0.5, 1.0, 0.4276], ["C", 0.6667, 0.3333, 0.4276], ["C", 0.8333, 0.6667, 0.4276], ["C", 0.8333, 0.1667, 0.4276], ["Si", 1.0, 0.5, 0.3854], ["Si", 0.1667, 0.8333, 0.3854], ["Si", 0.0, 0.0, 0.3854], ["Si", 0.1667, 0.3333, 0.3854], ["Si", 0.3333, 0.6667, 0.3854], ["Si", 0.3333, 0.1667, 0.3854], ["Si", 0.5, 0.5, 0.3854], ["Si", 0.6667, 0.8333, 0.3854], ["Si", 0.5, 1.0, 0.3854], ["Si", 0.6667, 0.3333, 0.3854], ["Si", 0.8333, 0.6667, 0.3854], ["Si", 0.8333, 0.1667, 0.3854], ["C", 0.1667, 0.6667, 0.3714], ["C", 0.3333, 0.0, 0.3714], ["C", 0.1667, 0.1667, 0.3714], ["C", 0.3333, 0.5, 0.3714], ["C", 0.5, 0.8333, 0.3714], ["C", 0.5, 0.3333, 0.3714], ["C", 0.6667, 0.6667, 0.3714], ["C", 0.8333, 0.0, 0.3714], ["C", 0.6667, 0.1667, 0.3714], ["C", 0.8333, 0.5, 0.3714], ["C", 0.0, 0.8333, 0.3714], ["C", 0.0, 0.3333, 0.3714], ["H", 0.1667, 0.6667, 0.3476], ["H", 0.3333, 0.0, 0.3476], ["H", 0.1667, 0.1667, 0.3476], ["H", 0.3333, 0.5, 0.3476], ["H", 0.5, 0.8333, 0.3476], ["H", 0.5, 0.3333, 0.3476], ["H", 0.6667, 0.6667, 0.3476], ["H", 0.8333, 0.0, 0.3476], ["H", 0.6667, 0.1667, 0.3476], ["H", 0.8333, 0.5, 0.3476], ["H", 0.0, 0.8333, 0.3476], ["H", 0.0, 0.3333, 0.3476], ["Si", 0.9965, 0.4981, 0.9972], ["Si", 0.1648, 0.8367, 0.9987], ["Si", 0.0008, 0.0011, 0.9998], ["Si", 0.169, 0.3329, 0.9999], ["Si", 0.3307, 0.666, 0.9995], ["Si", 0.3337, 0.1693, 0.0002], ["Si", 0.4996, 0.5008, 0.0005], ["Si", 0.6641, 0.8321, 0.9999], ["Si", 0.5029, 0.003, 0.9996], ["Si", 0.6665, 0.3348, 0.0004], ["Si", 0.8349, 0.6694, 0.9996], ["Si", 0.8357, 0.1673, 0.0004], ["C", 0.1631, 0.6661, 0.0119], ["C", 0.335, 0.0022, 0.0132], ["C", 0.1674, 0.1673, 0.0144], ["C", 0.3325, 0.5005, 0.0142], ["C", 0.4977, 0.8335, 0.0136], ["C", 0.5, 0.3342, 0.0141], ["C", 0.6663, 0.667, 0.0138], ["C", 0.8325, 0.9991, 0.0136], ["C", 0.6693, 0.1686, 0.0141], ["C", 0.8342, 0.5007, 0.0133], ["C", 0.9997, 0.8353, 0.0142], ["C", 0.0022, 0.3351, 0.013], ["Si", 0.1655, 0.6663, 0.055], ["Si", 0.3335, 0.0003, 0.0555], ["Si", 0.1669, 0.1667, 0.0561], ["Si", 0.333, 0.5001, 0.056], ["Si", 0.4993, 0.8333, 0.0557], ["Si", 0.4999, 0.3334, 0.0561], ["Si", 0.6667, 0.6668, 0.0558], ["Si", 0.8331, 0.9995, 0.0558], ["Si", 0.6672, 0.1669, 0.056], ["Si", 0.834, 0.5002, 0.0556], ["Si", 0.9999, 0.8338, 0.0558], ["Si", 0.0005, 0.3341, 0.0555], ["C", 0.1667, 0.5, 0.0699], ["C", 0.3333, 0.8333, 0.0699], ["C", 0.1667, 1.0, 0.0699], ["C", 0.3333, 0.3333, 0.0699], ["C", 0.5, 0.6667, 0.0699], ["C", 0.5, 0.1667, 0.0699], ["C", 0.6667, 0.5, 0.0699], ["C", 0.8333, 0.8333, 0.0699], ["C", 0.6667, 1.0, 0.0699], ["C", 0.8333, 0.3333, 0.0699], ["C", 0.0, 0.6667, 0.0699], ["C", 0.0, 0.1667, 0.0699], ["Si", 0.1667, 0.5, 0.112], ["Si", 0.3333, 0.8333, 0.112], ["Si", 0.1667, 1.0, 0.112], ["Si", 0.3333, 0.3333, 0.112], ["Si", 0.5, 0.6667, 0.112], ["Si", 0.5, 0.1667, 0.112], ["Si", 0.6667, 0.5, 0.112], ["Si", 0.8333, 0.8333, 0.112], ["Si", 0.6667, 1.0, 0.112], ["Si", 0.8333, 0.3333, 0.112], ["Si", 0.0, 0.6667, 0.112], ["Si", 0.0, 0.1667, 0.112], ["C", 0.1667, 0.6667, 0.126], ["C", 0.3333, 0.0, 0.126], ["C", 0.1667, 0.1667, 0.126], ["C", 0.3333, 0.5, 0.126], ["C", 0.5, 0.8333, 0.126], ["C", 0.5, 0.3333, 0.126], ["C", 0.6667, 0.6667, 0.126], ["C", 0.8333, 0.0, 0.126], ["C", 0.6667, 0.1667, 0.126], ["C", 0.8333, 0.5, 0.126], ["C", 0.0, 0.8333, 0.126], ["C", 0.0, 0.3333, 0.126], ["Si", 0.1667, 0.6667, 0.168], ["Si", 0.3333, 0.0, 0.168], ["Si", 0.1667, 0.1667, 0.168], ["Si", 0.3333, 0.5, 0.168], ["Si", 0.5, 0.8333, 0.168], ["Si", 0.5, 0.3333, 0.168], ["Si", 0.6667, 0.6667, 0.168], ["Si", 0.8333, 0.0, 0.168], ["Si", 0.6667, 0.1667, 0.168], ["Si", 0.8333, 0.5, 0.168], ["Si", 0.0, 0.8333, 0.168], ["Si", 0.0, 0.3333, 0.168], ["C", 1.0, 0.5, 0.1819], ["C", 0.1667, 0.8333, 0.1819], ["C", 0.0, 0.0, 0.1819], ["C", 0.1667, 0.3333, 0.1819], ["C", 0.3333, 0.6667, 0.1819], ["C", 0.3333, 0.1667, 0.1819], ["C", 0.5, 0.5, 0.1819], ["C", 0.6667, 0.8333, 0.1819], ["C", 0.5, 1.0, 0.1819], ["C", 0.6667, 0.3333, 0.1819], ["C", 0.8333, 0.6667, 0.1819], ["C", 0.8333, 0.1667, 0.1819], ["Si", 1.0, 0.5, 0.224], ["Si", 0.1667, 0.8333, 0.224], ["Si", 0.0, 0.0, 0.224], ["Si", 0.1667, 0.3333, 0.224], ["Si", 0.3333, 0.6667, 0.224], ["Si", 0.3333, 0.1667, 0.224], ["Si", 0.5, 0.5, 0.224], ["Si", 0.6667, 0.8333, 0.224], ["Si", 0.5, 1.0, 0.224], ["Si", 0.6667, 0.3333, 0.224], ["Si", 0.8333, 0.6667, 0.224], ["Si", 0.8333, 0.1667, 0.224], ["C", 0.1667, 0.6667, 0.238], ["C", 0.3333, 0.0, 0.238], ["C", 0.1667, 0.1667, 0.238], ["C", 0.3333, 0.5, 0.238], ["C", 0.5, 0.8333, 0.238], ["C", 0.5, 0.3333, 0.238], ["C", 0.6667, 0.6667, 0.238], ["C", 0.8333, 0.0, 0.238], ["C", 0.6667, 0.1667, 0.238], ["C", 0.8333, 0.5, 0.238], ["C", 0.0, 0.8333, 0.238], ["C", 0.0, 0.3333, 0.238], ["H", 0.1667, 0.6667, 0.2618], ["H", 0.3333, 0.0, 0.2618], ["H", 0.1667, 0.1667, 0.2618], ["H", 0.3333, 0.5, 0.2618], ["H", 0.5, 0.8333, 0.2618], ["H", 0.5, 0.3333, 0.2618], ["H", 0.6667, 0.6667, 0.2618], ["H", 0.8333, 0.0, 0.2618], ["H", 0.6667, 0.1667, 0.2618], ["H", 0.8333, 0.5, 0.2618], ["H", 0.0, 0.8333, 0.2618], ["H", 0.0, 0.3333, 0.2618], ["O", 0.1827, 0.2998, 0.7941], ["O", 0.4026, 0.0584, 0.6969], ["O", 0.6187, 0.6606, 0.695], ["O", 0.3432, 0.685, 0.6465], ["Ga", 0.868, 0.3418, 0.6707], ["O", 0.8635, 0.9201, 0.8655], ["O", 0.5661, 0.5431, 0.8004], ["O", 0.0859, 0.532, 0.7912], ["Al", 0.3372, 0.3041, 0.7769], ["O", 0.486, 0.0086, 0.647], ["O", 0.0118, 0.0147, 0.9635], ["O", 0.5932, 0.7855, 0.8569], ["O", 0.6501, 0.829, 0.9635], ["O", 0.1664, 0.7343, 0.6989], ["Ga", 0.1964, 0.1703, 0.8276], ["Ga", 0.783, 0.0686, 0.7707], ["Ga", 0.0617, 0.806, 0.7294], ["Ga", 0.0433, 0.3248, 0.7741], ["Ga", 0.2916, 0.0067, 0.7798], ["Ga", 0.8661, 0.7061, 0.9257], ["Ga", 0.7091, 0.6454, 0.7724], ["O", 0.3892, 0.267, 0.8122], ["Ga", 0.0246, 0.6911, 0.6683], ["O", 0.3921, 0.4486, 0.7518], ["Ga", 0.3411, 0.3533, 0.6654], ["O", 0.448, 0.3163, 0.6962], ["O", 0.6945, 0.0751, 0.8361], ["O", 0.5338, 0.8489, 0.9153], ["Ga", 0.166, 0.6366, 0.7534], ["O", 0.6096, 0.2513, 0.8435], ["Ga", 0.4358, 0.6107, 0.7775], ["O", 0.6786, 0.1968, 0.9191], ["O", 0.7966, 0.5151, 0.91], ["Ga", 0.7972, 0.7879, 0.6765], ["O", 0.8224, 0.0227, 0.9161], ["Ga", 0.5156, 0.4947, 0.7183], ["O", 0.4866, 0.4975, 0.9641], ["O", 0.1745, 0.3249, 0.9628], ["O", 0.8573, 0.2463, 0.7901], ["Ga", 0.9696, 0.1337, 0.6672], ["O", 0.0911, 0.1962, 0.8576], ["O", 0.1691, 0.3138, 0.645], ["Al", 0.3044, 0.1419, 0.7146], ["O", 0.3357, 0.4919, 0.6929], ["O", 0.1597, 0.8486, 0.9633], ["Ga", 0.8149, 0.3797, 0.9356], ["O", 0.3304, 0.6574, 0.9628], ["O", 0.7847, 0.3818, 0.7004], ["O", 0.7821, 0.4526, 0.812], ["O", 0.6779, 0.5175, 0.7412], ["O", 0.8347, 0.1757, 0.6457], ["O", 0.2011, 0.8372, 0.7594], ["Ga", 0.0853, 0.352, 0.8739], ["Ga", 0.6743, 0.0269, 0.9388], ["O", 0.611, 0.7368, 0.7568], ["Ga", 0.1863, 0.5322, 0.9308], ["O", 0.4775, 0.8211, 0.6978], ["O", 0.4728, 0.3254, 0.9172], ["O", 0.6613, 0.3329, 0.9639], ["Al", 0.9549, 0.912, 0.786], ["Ga", 0.3588, 0.8561, 0.9058], ["O", 0.2009, 0.6796, 0.9082], ["O", 0.3703, 0.6306, 0.8136], ["O", 0.9018, 0.6945, 0.6992], ["O", 0.5211, 0.0207, 0.9632], ["Al", 0.8262, 0.5276, 0.7221], ["Ga", 0.7046, 0.8527, 0.8936], ["O", 0.835, 0.6674, 0.9642], ["O", 0.154, 0.1534, 0.917], ["Ga", 0.7506, 0.9379, 0.8364], ["O", 0.3957, 0.9216, 0.8655], ["Ga", 0.1678, 0.9909, 0.9382], ["O", 0.8438, 0.1662, 0.9636], ["Al", 0.5282, 0.8309, 0.7362], ["Al", 0.3376, 0.3445, 0.9394], ["O", 0.6733, 0.6796, 0.9127], ["Ga", 0.4536, 0.5964, 0.8477], ["Ga", 0.5846, 0.4016, 0.8258], ["O", 0.9999, 0.2974, 0.6886], ["O", 0.9377, 0.878, 0.748], ["Ga", 0.2333, 0.8908, 0.8434], ["O", 0.1349, 0.9818, 0.7112], ["O", 0.1093, 0.7064, 0.8314], ["O", 0.0364, 0.3465, 0.9136], ["O", 0.9609, 0.1394, 0.751], ["O", 0.5474, 0.4903, 0.8594], ["O", 0.9893, 0.5123, 0.6473], ["O", 0.6194, 0.0014, 0.7511], ["Ga", 0.957, 0.6073, 0.8007], ["O", 0.1178, 0.4457, 0.7408], ["O", 0.3811, 0.9902, 0.813], ["Ga", 0.5029, 0.1781, 0.9362], ["O", 0.3615, 0.7038, 0.7533], ["O", 0.9697, 0.6074, 0.7484], ["O", 0.4902, 0.5083, 0.6446], ["O", 0.8233, 0.9549, 0.7989], ["O", 0.3434, 0.0152, 0.9189], ["O", 0.2582, 0.5161, 0.861], ["Ga", 0.4811, 0.6808, 0.6719], ["Ga", 0.4996, 0.6687, 0.9413], ["O", 0.6668, 0.8179, 0.6473], ["O", 0.3363, 0.182, 0.963], ["Ga", 0.3452, 0.8711, 0.6806], ["O", 0.0008, 0.0086, 0.6442], ["O", 0.8766, 0.9757, 0.6944], ["O", 0.3493, 0.5039, 0.9198], ["O", 0.6683, 0.3197, 0.6462], ["O", 0.9875, 0.4835, 0.9597], ["O", 0.1842, 0.0227, 0.8555], ["Ga", 0.1733, 0.5661, 0.8296], ["Al", 0.1616, 0.3783, 0.7099], ["O", 0.1726, 0.217, 0.7107], ["Ga", 0.6102, 0.4842, 0.8979], ["Ga", 0.9986, 0.1632, 0.9382], ["Ga", 0.0516, 0.0267, 0.8825], ["O", 0.8544, 0.6913, 0.646], ["O", 0.3491, 0.1909, 0.6452], ["Ga", 0.8023, 0.2938, 0.8272], ["Ga", 0.5049, 0.1856, 0.6671], ["Al", 0.5225, 0.0607, 0.8412], ["O", 0.3435, 0.1664, 0.7546], ["Al", 0.0067, 0.0399, 0.7244], ["O", 0.017, 0.8688, 0.91], ["O", 0.1739, 0.8369, 0.6458], ["O", 0.1328, 0.0184, 0.7979], ["O", 0.8776, 0.7273, 0.7959], ["O", 0.9838, 0.3973, 0.8461]]}, "structure_after_r2scan": {"lattice_angstrom": [[9.228, 5.328, 0.0], [-9.228, 5.328, 0.0], [0.0, 0.0, 44.969]], "sites_fractional": [["Si", 0.9992, 0.5014, 0.6097], ["Si", 0.168, 0.8356, 0.609], ["Si", 0.0017, 0.0011, 0.6085], ["Si", 0.1676, 0.3305, 0.609], ["Si", 0.334, 0.6682, 0.6105], ["Si", 0.3338, 0.168, 0.6083], ["Si", 0.4995, 0.5014, 0.6085], ["Si", 0.6667, 0.8303, 0.6109], ["Si", 0.4976, 0.9983, 0.6103], ["Si", 0.6655, 0.3312, 0.6094], ["Si", 0.8352, 0.6703, 0.6091], ["Si", 0.8304, 0.1648, 0.6087], ["C", 0.1666, 0.6665, 0.5961], ["C", 0.3339, 0.001, 0.5954], ["C", 0.1678, 0.1664, 0.5943], ["C", 0.3318, 0.5007, 0.5955], ["C", 0.5013, 0.8338, 0.5965], ["C", 0.5014, 0.3347, 0.5952], ["C", 0.6674, 0.6667, 0.5955], ["C", 0.8317, 0.9987, 0.5959], ["C", 0.6647, 0.1647, 0.5955], ["C", 0.8324, 0.5001, 0.5962], ["C", 0.0015, 0.8345, 0.5949], ["C", 0.9998, 0.3337, 0.5965], ["Si", 0.1666, 0.6662, 0.5537], ["Si", 0.3333, 0.0001, 0.5534], ["Si", 0.1671, 0.1664, 0.553], ["Si", 0.3327, 0.5002, 0.5535], ["Si", 0.5006, 0.8336, 0.554], ["Si", 0.5005, 0.3337, 0.5533], ["Si", 0.6668, 0.6668, 0.5535], ["Si", 0.8323, 0.9992, 0.5536], ["Si", 0.6659, 0.1657, 0.5535], ["Si", 0.8329, 0.4999, 0.5537], ["Si", 0.0005, 0.8337, 0.5533], ["Si", 0.0002, 0.3338, 0.5537], ["C", 0.1667, 0.5, 0.5395], ["C", 0.3333, 0.8333, 0.5395], ["C", 0.1667, 1.0, 0.5395], ["C", 0.3333, 0.3333, 0.5395], ["C", 0.5, 0.6667, 0.5395], ["C", 0.5, 0.1667, 0.5395], ["C", 0.6667, 0.5, 0.5395], ["C", 0.8333, 0.8333, 0.5395], ["C", 0.6667, 1.0, 0.5395], ["C", 0.8333, 0.3333, 0.5395], ["C", 0.0, 0.6667, 0.5395], ["C", 0.0, 0.1667, 0.5395], ["Si", 0.1667, 0.5, 0.4974], ["Si", 0.3333, 0.8333, 0.4974], ["Si", 0.1667, 1.0, 0.4974], ["Si", 0.3333, 0.3333, 0.4974], ["Si", 0.5, 0.6667, 0.4974], ["Si", 0.5, 0.1667, 0.4974], ["Si", 0.6667, 0.5, 0.4974], ["Si", 0.8333, 0.8333, 0.4974], ["Si", 0.6667, 1.0, 0.4974], ["Si", 0.8333, 0.3333, 0.4974], ["Si", 0.0, 0.6667, 0.4974], ["Si", 0.0, 0.1667, 0.4974], ["C", 0.1667, 0.6667, 0.4834], ["C", 0.3333, 0.0, 0.4834], ["C", 0.1667, 0.1667, 0.4834], ["C", 0.3333, 0.5, 0.4834], ["C", 0.5, 0.8333, 0.4834], ["C", 0.5, 0.3333, 0.4834], ["C", 0.6667, 0.6667, 0.4834], ["C", 0.8333, 0.0, 0.4834], ["C", 0.6667, 0.1667, 0.4834], ["C", 0.8333, 0.5, 0.4834], ["C", 0.0, 0.8333, 0.4834], ["C", 0.0, 0.3333, 0.4834], ["Si", 0.1667, 0.6667, 0.4414], ["Si", 0.3333, 0.0, 0.4414], ["Si", 0.1667, 0.1667, 0.4414], ["Si", 0.3333, 0.5, 0.4414], ["Si", 0.5, 0.8333, 0.4414], ["Si", 0.5, 0.3333, 0.4414], ["Si", 0.6667, 0.6667, 0.4414], ["Si", 0.8333, 0.0, 0.4414], ["Si", 0.6667, 0.1667, 0.4414], ["Si", 0.8333, 0.5, 0.4414], ["Si", 0.0, 0.8333, 0.4414], ["Si", 0.0, 0.3333, 0.4414], ["C", 1.0, 0.5, 0.4276], ["C", 0.1667, 0.8333, 0.4276], ["C", 0.0, 0.0, 0.4276], ["C", 0.1667, 0.3333, 0.4276], ["C", 0.3333, 0.6667, 0.4276], ["C", 0.3333, 0.1667, 0.4276], ["C", 0.5, 0.5, 0.4276], ["C", 0.6667, 0.8333, 0.4276], ["C", 0.5, 1.0, 0.4276], ["C", 0.6667, 0.3333, 0.4276], ["C", 0.8333, 0.6667, 0.4276], ["C", 0.8333, 0.1667, 0.4276], ["Si", 1.0, 0.5, 0.3854], ["Si", 0.1667, 0.8333, 0.3854], ["Si", 0.0, 0.0, 0.3854], ["Si", 0.1667, 0.3333, 0.3854], ["Si", 0.3333, 0.6667, 0.3854], ["Si", 0.3333, 0.1667, 0.3854], ["Si", 0.5, 0.5, 0.3854], ["Si", 0.6667, 0.8333, 0.3854], ["Si", 0.5, 1.0, 0.3854], ["Si", 0.6667, 0.3333, 0.3854], ["Si", 0.8333, 0.6667, 0.3854], ["Si", 0.8333, 0.1667, 0.3854], ["C", 0.1667, 0.6667, 0.3714], ["C", 0.3333, 0.0, 0.3714], ["C", 0.1667, 0.1667, 0.3714], ["C", 0.3333, 0.5, 0.3714], ["C", 0.5, 0.8333, 0.3714], ["C", 0.5, 0.3333, 0.3714], ["C", 0.6667, 0.6667, 0.3714], ["C", 0.8333, 0.0, 0.3714], ["C", 0.6667, 0.1667, 0.3714], ["C", 0.8333, 0.5, 0.3714], ["C", 0.0, 0.8333, 0.3714], ["C", 0.0, 0.3333, 0.3714], ["H", 0.1667, 0.6667, 0.3476], ["H", 0.3333, 0.0, 0.3476], ["H", 0.1667, 0.1667, 0.3476], ["H", 0.3333, 0.5, 0.3476], ["H", 0.5, 0.8333, 0.3476], ["H", 0.5, 0.3333, 0.3476], ["H", 0.6667, 0.6667, 0.3476], ["H", 0.8333, 0.0, 0.3476], ["H", 0.6667, 0.1667, 0.3476], ["H", 0.8333, 0.5, 0.3476], ["H", 0.0, 0.8333, 0.3476], ["H", 0.0, 0.3333, 0.3476], ["Si", 0.9964, 0.4964, 0.9976], ["Si", 0.1645, 0.8349, 0.9991], ["Si", 0.0001, 0.9992, 0.0003], ["Si", 0.1684, 0.3313, 0.0002], ["Si", 0.3303, 0.6644, 0.9999], ["Si", 0.3331, 0.1675, 0.0007], ["Si", 0.4994, 0.4995, 0.0011], ["Si", 0.6636, 0.8308, 0.0003], ["Si", 0.5021, 0.0013, 0.0001], ["Si", 0.6658, 0.3332, 0.0007], ["Si", 0.8342, 0.6677, 0.9999], ["Si", 0.8351, 0.1656, 0.0008], ["C", 0.163, 0.6648, 0.0121], ["C", 0.3344, 0.0007, 0.0134], ["C", 0.1667, 0.1658, 0.0145], ["C", 0.3321, 0.4992, 0.0144], ["C", 0.4972, 0.8321, 0.0138], ["C", 0.4996, 0.3329, 0.0143], ["C", 0.6663, 0.6659, 0.014], ["C", 0.832, 0.9978, 0.0138], ["C", 0.6688, 0.1674, 0.0142], ["C", 0.8337, 0.4994, 0.0133], ["C", 0.9992, 0.8335, 0.0144], ["C", 0.0017, 0.3336, 0.0131], ["Si", 0.1654, 0.6659, 0.0551], ["Si", 0.3335, 0.0001, 0.0556], ["Si", 0.1667, 0.1664, 0.0562], ["Si", 0.3328, 0.4997, 0.0561], ["Si", 0.4991, 0.833, 0.0558], ["Si", 0.4998, 0.3332, 0.0562], ["Si", 0.6666, 0.6666, 0.0559], ["Si", 0.8329, 0.9992, 0.0559], ["Si", 0.6672, 0.1667, 0.056], ["Si", 0.8339, 0.4999, 0.0556], ["Si", 0.9998, 0.8334, 0.0559], ["Si", 0.0005, 0.3338, 0.0556], ["C", 0.1667, 0.5, 0.0699], ["C", 0.3333, 0.8333, 0.0699], ["C", 0.1667, 1.0, 0.0699], ["C", 0.3333, 0.3333, 0.0699], ["C", 0.5, 0.6667, 0.0699], ["C", 0.5, 0.1667, 0.0699], ["C", 0.6667, 0.5, 0.0699], ["C", 0.8333, 0.8333, 0.0699], ["C", 0.6667, 1.0, 0.0699], ["C", 0.8333, 0.3333, 0.0699], ["C", 0.0, 0.6667, 0.0699], ["C", 0.0, 0.1667, 0.0699], ["Si", 0.1667, 0.5, 0.112], ["Si", 0.3333, 0.8333, 0.112], ["Si", 0.1667, 1.0, 0.112], ["Si", 0.3333, 0.3333, 0.112], ["Si", 0.5, 0.6667, 0.112], ["Si", 0.5, 0.1667, 0.112], ["Si", 0.6667, 0.5, 0.112], ["Si", 0.8333, 0.8333, 0.112], ["Si", 0.6667, 1.0, 0.112], ["Si", 0.8333, 0.3333, 0.112], ["Si", 0.0, 0.6667, 0.112], ["Si", 0.0, 0.1667, 0.112], ["C", 0.1667, 0.6667, 0.126], ["C", 0.3333, 0.0, 0.126], ["C", 0.1667, 0.1667, 0.126], ["C", 0.3333, 0.5, 0.126], ["C", 0.5, 0.8333, 0.126], ["C", 0.5, 0.3333, 0.126], ["C", 0.6667, 0.6667, 0.126], ["C", 0.8333, 0.0, 0.126], ["C", 0.6667, 0.1667, 0.126], ["C", 0.8333, 0.5, 0.126], ["C", 0.0, 0.8333, 0.126], ["C", 0.0, 0.3333, 0.126], ["Si", 0.1667, 0.6667, 0.168], ["Si", 0.3333, 0.0, 0.168], ["Si", 0.1667, 0.1667, 0.168], ["Si", 0.3333, 0.5, 0.168], ["Si", 0.5, 0.8333, 0.168], ["Si", 0.5, 0.3333, 0.168], ["Si", 0.6667, 0.6667, 0.168], ["Si", 0.8333, 0.0, 0.168], ["Si", 0.6667, 0.1667, 0.168], ["Si", 0.8333, 0.5, 0.168], ["Si", 0.0, 0.8333, 0.168], ["Si", 0.0, 0.3333, 0.168], ["C", 1.0, 0.5, 0.1819], ["C", 0.1667, 0.8333, 0.1819], ["C", 0.0, 0.0, 0.1819], ["C", 0.1667, 0.3333, 0.1819], ["C", 0.3333, 0.6667, 0.1819], ["C", 0.3333, 0.1667, 0.1819], ["C", 0.5, 0.5, 0.1819], ["C", 0.6667, 0.8333, 0.1819], ["C", 0.5, 1.0, 0.1819], ["C", 0.6667, 0.3333, 0.1819], ["C", 0.8333, 0.6667, 0.1819], ["C", 0.8333, 0.1667, 0.1819], ["Si", 1.0, 0.5, 0.224], ["Si", 0.1667, 0.8333, 0.224], ["Si", 0.0, 0.0, 0.224], ["Si", 0.1667, 0.3333, 0.224], ["Si", 0.3333, 0.6667, 0.224], ["Si", 0.3333, 0.1667, 0.224], ["Si", 0.5, 0.5, 0.224], ["Si", 0.6667, 0.8333, 0.224], ["Si", 0.5, 1.0, 0.224], ["Si", 0.6667, 0.3333, 0.224], ["Si", 0.8333, 0.6667, 0.224], ["Si", 0.8333, 0.1667, 0.224], ["C", 0.1667, 0.6667, 0.238], ["C", 0.3333, 0.0, 0.238], ["C", 0.1667, 0.1667, 0.238], ["C", 0.3333, 0.5, 0.238], ["C", 0.5, 0.8333, 0.238], ["C", 0.5, 0.3333, 0.238], ["C", 0.6667, 0.6667, 0.238], ["C", 0.8333, 0.0, 0.238], ["C", 0.6667, 0.1667, 0.238], ["C", 0.8333, 0.5, 0.238], ["C", 0.0, 0.8333, 0.238], ["C", 0.0, 0.3333, 0.238], ["H", 0.1667, 0.6667, 0.2618], ["H", 0.3333, 0.0, 0.2618], ["H", 0.1667, 0.1667, 0.2618], ["H", 0.3333, 0.5, 0.2618], ["H", 0.5, 0.8333, 0.2618], ["H", 0.5, 0.3333, 0.2618], ["H", 0.6667, 0.6667, 0.2618], ["H", 0.8333, 0.0, 0.2618], ["H", 0.6667, 0.1667, 0.2618], ["H", 0.8333, 0.5, 0.2618], ["H", 0.0, 0.8333, 0.2618], ["H", 0.0, 0.3333, 0.2618], ["O", 0.1772, 0.2791, 0.7942], ["O", 0.4011, 0.0485, 0.6968], ["O", 0.6157, 0.6492, 0.6951], ["O", 0.3417, 0.6803, 0.647], ["Ga", 0.8669, 0.3324, 0.6702], ["O", 0.8591, 0.9091, 0.8665], ["O", 0.5728, 0.5305, 0.7998], ["O", 0.0785, 0.5194, 0.7924], ["Al", 0.3329, 0.2855, 0.777], ["O", 0.4858, 0.0028, 0.6471], ["O", 0.0106, 0.011, 0.9639], ["O", 0.5877, 0.7709, 0.8579], ["O", 0.649, 0.8271, 0.9639], ["O", 0.1672, 0.7275, 0.6974], ["Ga", 0.1939, 0.1543, 0.828], ["Ga", 0.7738, 0.046, 0.7715], ["Ga", 0.0637, 0.7872, 0.7285], ["Ga", 0.036, 0.2977, 0.7739], ["Ga", 0.2877, 0.9882, 0.7799], ["Ga", 0.8641, 0.6979, 0.926], ["Ga", 0.7137, 0.6343, 0.7712], ["O", 0.3868, 0.256, 0.8129], ["Ga", 0.0243, 0.6851, 0.6673], ["O", 0.3915, 0.4313, 0.7524], ["Ga", 0.3393, 0.3452, 0.665], ["O", 0.4439, 0.3046, 0.6963], ["O", 0.6901, 0.0568, 0.8363], ["O", 0.5321, 0.8433, 0.9159], ["Ga", 0.1594, 0.615, 0.7553], ["O", 0.6049, 0.2341, 0.8431], ["Ga", 0.4368, 0.5927, 0.7781], ["O", 0.6765, 0.1905, 0.9197], ["O", 0.7949, 0.5075, 0.9106], ["Ga", 0.7925, 0.7744, 0.6761], ["O", 0.8201, 0.0165, 0.9166], ["Ga", 0.5133, 0.4824, 0.7184], ["O", 0.4868, 0.4955, 0.9646], ["O", 0.1745, 0.3224, 0.963], ["O", 0.853, 0.2259, 0.7906], ["Ga", 0.9616, 0.1207, 0.6676], ["O", 0.0903, 0.1828, 0.858], ["O", 0.1689, 0.3104, 0.6452], ["Al", 0.302, 0.1289, 0.7148], ["O", 0.3329, 0.4794, 0.6937], ["O", 0.1596, 0.8453, 0.9636], ["Ga", 0.8128, 0.3723, 0.9365], ["O", 0.3294, 0.6535, 0.9631], ["O", 0.777, 0.3617, 0.7003], ["O", 0.7814, 0.4379, 0.8139], ["O", 0.6786, 0.5053, 0.7402], ["O", 0.8317, 0.1677, 0.6458], ["O", 0.1963, 0.8177, 0.7603], ["Ga", 0.082, 0.3363, 0.8746], ["Ga", 0.6731, 0.0216, 0.9396], ["O", 0.6073, 0.7201, 0.7564], ["Ga", 0.1841, 0.5246, 0.9315], ["O", 0.4737, 0.8087, 0.6984], ["O", 0.4715, 0.3207, 0.9178], ["O", 0.6594, 0.3293, 0.9642], ["Al", 0.9532, 0.8959, 0.7858], ["Ga", 0.3563, 0.8495, 0.9072], ["O", 0.1991, 0.6725, 0.909], ["O", 0.3668, 0.607, 0.8142], ["O", 0.8988, 0.6809, 0.6983], ["O", 0.5192, 0.0171, 0.9636], ["Al", 0.8244, 0.5132, 0.7206], ["Ga", 0.701, 0.8454, 0.8945], ["O", 0.8331, 0.6651, 0.9645], ["O", 0.1495, 0.1436, 0.9169], ["Ga", 0.7453, 0.9185, 0.8367], ["O", 0.3946, 0.9116, 0.8667], ["Ga", 0.1657, 0.9862, 0.9389], ["O", 0.8426, 0.1629, 0.9638], ["Al", 0.5191, 0.8118, 0.7369], ["Al", 0.3402, 0.3433, 0.9405], ["O", 0.672, 0.6725, 0.9132], ["Ga", 0.4489, 0.5816, 0.8494], ["Ga", 0.5835, 0.3888, 0.826], ["O", 0.9963, 0.2853, 0.6892], ["O", 0.9315, 0.8558, 0.748], ["Ga", 0.2315, 0.8763, 0.8447], ["O", 0.1332, 0.9669, 0.7124], ["O", 0.1084, 0.6892, 0.8344], ["O", 0.0353, 0.3377, 0.9141], ["O", 0.9516, 0.1133, 0.7519], ["O", 0.5471, 0.4789, 0.8597], ["O", 0.9878, 0.5051, 0.6474], ["O", 0.6068, 0.9799, 0.7533], ["Ga", 0.9561, 0.5951, 0.8054], ["O", 0.1154, 0.4246, 0.7423], ["O", 0.3757, 0.9731, 0.8137], ["Ga", 0.5007, 0.1725, 0.9369], ["O", 0.3553, 0.6828, 0.7544], ["O", 0.973, 0.5898, 0.7451], ["O", 0.488, 0.5029, 0.6449], ["O", 0.8171, 0.9324, 0.7993], ["O", 0.3414, 0.0095, 0.9193], ["O", 0.2545, 0.5012, 0.8622], ["Ga", 0.4794, 0.6711, 0.6717], ["Ga", 0.4982, 0.6649, 0.9422], ["O", 0.6637, 0.8109, 0.6476], ["O", 0.3353, 0.1791, 0.9633], ["Ga", 0.3467, 0.8626, 0.6795], ["O", 0.0011, 0.0044, 0.6444], ["O", 0.8732, 0.9609, 0.6945], ["O", 0.3491, 0.5, 0.9203], ["O", 0.6654, 0.3151, 0.6462], ["O", 0.9871, 0.4793, 0.9599], ["O", 0.1786, 0.0062, 0.8559], ["Ga", 0.1706, 0.5468, 0.83], ["Al", 0.1588, 0.3631, 0.7103], ["O", 0.1673, 0.2009, 0.7119], ["Ga", 0.61, 0.4777, 0.8985], ["Ga", 0.997, 0.1564, 0.9386], ["Ga", 0.0485, 0.0144, 0.883], ["O", 0.8523, 0.6858, 0.6456], ["O", 0.3479, 0.1846, 0.6452], ["Ga", 0.7981, 0.2752, 0.8275], ["Ga", 0.5033, 0.1788, 0.6671], ["Al", 0.519, 0.0443, 0.8413], ["O", 0.3409, 0.149, 0.755], ["Al", 0.0017, 0.0196, 0.7245], ["O", 0.0156, 0.8602, 0.9106], ["O", 0.172, 0.8336, 0.6455], ["O", 0.1302, 0.0017, 0.7982], ["O", 0.8802, 0.7119, 0.796], ["O", 0.9806, 0.3776, 0.8462]]}, "definitions": "The barrier for holes is the channel's valence edge less the insulator's, and that for electrons is the insulator's conduction edge less the channel's. By our own rule, the glass's valence edge passes over one filled level for every 20 anions, which in oxides usually puts it 0.2 to 0.7 eV under the highest, and with nitrogen can put it further. Its conduction edge passes over up to as many empty levels that are spread over fewer than ten atoms.", "run_times": ["r²SCAN and HSE06 on the channel's crystal (8 atoms): 8 s on 16 vCPUs (Intel Xeon).", "melt, quench and vibrations of the glass with PET-MAD, 6 runs (125 atoms): 2,249 to 2,821 s each on 4 vCPUs (AMD EPYC).", "r²SCAN relaxation of the glass in the DFT code, 6 runs (125 atoms): 115 to 425 s each on 16 vCPUs (AMD EPYC, Intel Xeon).", "levels of the glass in the DFT code, once with HSE06 and twice with dielectric-dependent PBE0, 6 runs (125 atoms): 427 to 849 s each on 16 vCPUs (AMD EPYC, Intel Xeon).", "melt and quench of the insulator on the channel with PET-MAD, 10 runs (295 atoms): 1,095 to 3,168 s each on 16 vCPUs (AMD EPYC, Intel Xeon).", "r²SCAN relaxation of the stack in the DFT code, 10 runs (391 atoms): 249 to 512 s each on 16 vCPUs (Intel Xeon)."]}